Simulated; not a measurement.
{"formula": "Mg3ZnIn", "space_group": "C2/m", "property": "relaxed structure and formation energy", "method": {"name": "r²SCAN", "program": "dft", "known_error": "On alloys and other crystals with few anions or none in our tests, it missed measured formation enthalpies by 0.05 eV per atom and volumes by 1.5% on average. Its competing phases and elements may have used any of our builds. Put on one zero, their energies agreed within 0.13 meV per atom in nine of ten, but about one magnetic run in fifty ended in another state."}, "notes": ["A learned potential took the relaxation's first steps, and DFT finished it. No distortion of lower symmetry was looked for, except any that an order of spins or orbitals brings, so the crystal may be unstable against one.", "The hull is built from a list of measured and predicted phases of these elements, in the same method. Most of those were relaxed by a learned potential and then loosely by DFT, which in a few left the potential's cell as it was.", "The states at the Fermi level are averaged over about 0.1 eV.", "A label such as Mg1 counts that element's sites, in the structure's order.", "The formation energy is relative to hcp Mg, hcp Zn and tetragonal In.", "Our list of phases has no other structure of this formula, so none was compared."], "values": {"formation_energy_eV_per_atom": -0.071, "energy_above_hull_meV_per_atom": 62, "cohesive_energy_eV_per_atom": 1.87, "band_gap_eV": 0.0, "states_at_fermi_level_per_eV_per_atom": 0.33, "unenhanced_sommerfeld_coefficient_mJ_per_K2_per_mol_of_atoms": 0.78, "density_g_per_cm3": 4.06, "volume_Å3_per_atom": 20.7, "magnetic_order": "none", "dimensions_of_bonding": 3, "is_polar": false, "nearest_neighbours_Å": {"Zn–Zn": 2.58, "Mg–Zn": 2.77, "Mg–In": 3.03}, "neighbours": {"Mg1": "1 Zn at 2.77 Å, 6 Mg at 3.11 to 3.27 Å and 5 In (2 at 3.16, 2 at 3.18 and 1 at 3.19 Å) [cuboctahedron]", "Mg2": "3 Zn (2 at 2.84 and 1 at 3.04 Å), 7 Mg at 3.10 to 3.30 Å and 3 In (2 at 3.22 and 1 at 3.26 Å)", "Mg3": "5 Zn (2 at 2.79, 1 at 2.96 and 2 at 3.17 Å), 7 Mg at 2.97 to 3.30 Å and 1 In at 3.03 Å", "Zn": "1 Zn at 2.58 Å and 9 Mg at 2.77 to 3.17 Å", "In": "9 Mg at 3.03 to 3.26 Å and 3 In at 3.21 Å [cuboctahedron]"}, "lowest_mixture_of_other_formulas": [{"formula": "Mg5In2", "space_group": "Ibam", "share_of_atoms": 0.7, "formation_energy_eV_per_atom": -0.119, "structure_is_from": "the Materials Project"}, {"formula": "MgZn2", "space_group": "P6_3/mmc", "share_of_atoms": 0.3, "formation_energy_eV_per_atom": -0.165, "structure_is_from": "the Materials Project"}], "energy_above_that_mixture_meV_per_atom": 62}, "structure": {"cell": {"a": 10.109, "b": 4.499, "c": 9.13, "beta": 94.45}, "sites": [["Mg", "4i", 0.0378, 0, 0.3382], ["Mg", "4i", 0.2746, 0, 0.7835], ["Mg", "4i", 0.4125, 0, 0.1231], ["Zn", "4i", 0.1209, 0, 0.0562], ["In", "4i", 0.3461, 0, 0.4415]], "relaxed_in": "r²SCAN", "before_relaxation": {"source": "a calculated one from the Alexandria database", "space_group": "C2/m", "cell": {"a": 10.318, "b": 4.486, "c": 9.244, "beta": 95.5}, "sites": [["Mg", "4i", 0.0391, 0, 0.3386], ["Mg", "4i", 0.2717, 0, 0.7829], ["Mg", "4i", 0.4159, 0, 0.1244], ["Zn", "4i", 0.1226, 0, 0.0576], ["In", "4i", 0.3477, 0, 0.4402]]}}, "notes_on_the_results": {"notes": ["No moments survive from a start with parallel spins."]}, "run_times": {"relaxation_and_ground_state": ["The learned potential PET-MAD, first guess at the structure, which DFT may not use (10 atoms): 11 s on 4 vCPUs (AMD EPYC).", "r²SCAN single point, 2 runs (10 atoms): 12 s (160 k-points, light settings) and 14 s (50 k-points, spin-polarised) on 4 vCPUs (AMD EPYC).", "r²SCAN single point, 2 runs (10 atoms): 9 s (450 k-points) and 10 s (160 k-points, spin-polarised, light settings) on 16 vCPUs (AMD EPYC).", "r²SCAN relaxation, 2 runs (10 atoms): 9 s (200 k-points, 6 steps) and 11 s (450 k-points, 5 steps) on 16 vCPUs (AMD EPYC).", "r²SCAN single point with band energies (10 atoms, 243 k-points, bands at 324 k-points): 15 s on 16 vCPUs (AMD EPYC).", "Together these used 17 vCPU-minutes."]}}